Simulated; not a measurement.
{"formula": "MgF2", "space_group": "Imma", "property": "refractive index and optical absorption", "method": {"name": "r²SCAN by independent particles, moved to HSE06's gap, without excitons, local fields, phonons or spin–orbit coupling", "program": "dft", "known_error": "In our tests on 54 crystals with direct gaps over 1.2 eV, it missed the refractive index measured below the gap by 3% on average, while Abbe numbers were about a quarter too high, and absorption near the edge was often only half the measured."}, "notes": ["The onsets rest on HSE06's gap, which is too narrow in such halides, and leave out excitons, which lower a real edge and so take back part of that error. In our tests on five, that gap lay from 1.5 eV under the measured edge of absorption to 0.3 above it.", "The remaining notes are on the crystal's structure and ground state.", "The gap of a halide in r²SCAN is typically 25 to 35% too narrow, by our tests."], "structure": {"cell": {"a": 3.861, "b": 6.355, "c": 8.817}, "sites": [["Mg", "4e", 0, 0.25, 0.1109], ["F", "4a", 0, 0, 0], ["F", "4e", 0, 0.25, 0.3383]], "relaxed_in": "r²SCAN", "starting_structure": "a calculated one from the Alexandria database"}, "values": {"refractive_index_at_long_wavelengths": 1.25, "electronic_permittivity": 1.55, "refractive_index_at_589_nm": 1.25, "birefringence_at_long_wavelengths": 0.004, "birefringence_at_589_nm": 0.005, "abbe_number": 110, "onset_of_direct_absorption_at_1_per_μm_eV": 8.72, "onset_above_band_gap_eV": 0.12, "onset_of_direct_absorption_at_10_per_μm_eV": 9.68, "direct_absorption_at_589_nm_per_μm": 0, "efficiency_of_an_ideal_solar_cell_0.5_μm_thick_by_direct_absorption_percent": 0.0}, "measured": ["Measured on MgF2 (rutile, P42/mnm): electronic permittivity 1.91.", "Measured on MgF2 (P42/mnm): refractive index 1.38 (at 500 nm).", "Measured on MgF2 (P42/mnm): refractive index 1.39 (at 633 nm).", "Measured on MgF2 (P42/mnm): size of the birefringence 0.012 (single crystal, at 589.3 nm).", "Measured on MgF2 (P42/mnm): size of the birefringence 0.012 (single crystal, green light, optically positive)."], "ground_state": {"method": "r²SCAN", "program": "dft", "energy_above_hull_meV_per_atom": 161, "magnetic_order": "none"}, "notes_on_the_results": {"notes": ["Every transition is moved up by 1.26 eV, which makes the least direct gap 8.67 eV, as in HSE06. The band gap in HSE06 is 8.60 eV, and without phonons nothing is absorbed between the two.", "The transition across r²SCAN's least direct gap, at Γ, is allowed: its Kane energy 2|p|²/m is 1.28 eV, as a mean over polarisations (3.8 along a, 0.00 along b and 0.00 along c).", "Some polarisation reaches 1 per μm at 8.67 eV, and at 9.44 eV all of them do, a spread of 0.77 eV. By axis, it is first reached at 8.67 eV along a, 9.44 eV along b and 9.25 eV along c.", "The remaining notes are on the crystal's structure and ground state.", "The crystal lies 161 meV per atom above another structure of this formula, one from the Materials Project in space group P4_2/mnm."]}, "run_times": {"this_property": ["HSE06 single point with band energies (6 atoms, 45 k-points, bands at 5 k-points): 7 s on 16 vCPUs (AMD EPYC).", "r²SCAN single point with independent-particle optics (6 atoms, 192 k-points, 96-point k-mesh for the optics, 50 bands, k·p interpolation between the k-points): 25 s on 4 vCPUs (AMD EPYC).", "r²SCAN single point with independent-particle optics (6 atoms, 192 k-points, 1 k-point for the optics, 17 empty bands): 7 s on 4 vCPUs (AMD EPYC).", "Together these used 4.0 vCPU-minutes."]}}